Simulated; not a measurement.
{"formula": "Sc3PdZn3Ge2", "space_group": "P-62m", "property": "electric field gradients and quadrupole couplings", "method": {"name": "r²SCAN", "program": "our DFT code", "known_error": "In our tests on 74 crystals, 83 quadrupole couplings of various elements lay typically 10% from the measured ones, and within 25% four times in five, though small ones can be far off."}, "notes": ["The gradients are for atoms at rest. Vzz is the tensor's principal value of largest size. A coupling is the size of eQVzz/h, for the isotope's tabulated quadrupole moment Q (Stone, IAEA, INDC(NDS)-0833, 2021).", "The gradient at Pd is what is left of large parts that cancel. In our repeats of gradients over 0.3 × 10²¹ V/m² that passed our other checks, our DFT code's and VASP's sizes differed by over a quarter at 3 of 36 sites of Pd and 12 of 55 of Pt."], "caution": "Some of these results are doubtful; see the notes after them.", "values": {"sites": {"Sc": {"Vzz_1e21_V_per_m2": 1.13, "asymmetry": 0.33, "Vzz_axis": "along c", "isotope": "45Sc", "quadrupole_coupling_size_MHz": 6.01, "highest_NQR_line_MHz": 1.27}, "Pd": {"Vzz_1e21_V_per_m2": 0.94, "asymmetry": 0.0, "isotope": "105Pd", "quadrupole_coupling_size_MHz": 15.0, "highest_NQR_line_MHz": 4.49}, "Zn": {"Vzz_1e21_V_per_m2": -3.73, "asymmetry": 0.64, "isotope": "67Zn", "quadrupole_coupling_size_MHz": 11.0, "highest_NQR_line_MHz": 3.09}, "Ge": {"Vzz_1e21_V_per_m2": -6.73, "asymmetry": 0.0, "isotope": "73Ge", "quadrupole_coupling_size_MHz": 31.9, "highest_NQR_line_MHz": 5.32}}}, "structure": {"cell": {"a": 6.637, "c": 4.042}, "sites": [["Sc", "3f", 0.4187, 0, 0], ["Pd", "1a", 0, 0, 0], ["Zn", "3g", 0.7574, 0, 0.5], ["Ge", "2d", "1/3", "2/3", 0.5]], "relaxed_in": "r²SCAN", "starting_structure": "a guess, made by putting other elements into another crystal's structure, and relaxing or resizing it with learned potentials"}, "ground_state": {"method": "r²SCAN", "program": "our DFT code", "energy_above_hull_meV_per_atom": 0, "magnetic_order": "none"}, "notes_on_the_results": {"notes": ["At Pd, Zn and Ge, a coarser mesh of k-points may change the gradient by up to a quarter, or by 0.04 × 10²¹ V/m² where it is small."]}, "run_times": {"this_property": ["Our DFT code, r²SCAN single point with electric field gradients (9 atoms, 2,940 k-points): 23 s on 16 vCPUs (AMD EPYC).", "Our DFT code, r²SCAN single point with electric field gradients (9 atoms, 1,600 k-points): 40 s on 4 vCPUs (AMD EPYC).", "Together these used 8.8 vCPU-minutes."]}}